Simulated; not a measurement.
{"reaction": "PH2(NEtMe) → PH2(NHMe) + C2H4", "what": "Loss of an alkene from NEtMe in (ethylmethylamino)phosphine, in the gas", "ligands": {"NEtMe": "ethylmethylamido", "NHMe": "methylamido"}, "about": "Each species is calculated as one uncharged molecule in vacuum, in its lowest form found, whatever its form in a real solid, liquid or vapour. Molecules are chosen to fill series, and some have never been made.", "series": ["Loss of an alkene from NEtMe in MH2(NEtMe), in the gas", "Loss of an alkene from X in PH2X, in the gas"], "method": {"program": "The DFT code, in Gaussian basis sets, with all electrons and scalar relativity (X2C).", "structures": "Shapes, conformers and spins were searched with the learned potential OrbMol-v2. The lowest few of each spin were then relaxed in PBE0-D3(BJ), which also gave the harmonic vibrations. That used x2c-TZVPPall on C and H, and the energies' basis on other atoms.", "energies": "Single points on those structures, each with a search for lower electronic states, in x2c-TZVPPall (quadruple zeta from K on) with added diffuse functions, and with no counterpoise correction. Open shells are unrestricted, and so is a singlet where that lowers it. Each species has the spin that is lowest in ωB97M-V, which is the main method. ωB97M(2) is a double hybrid.", "CCSD(T)": "On restricted Hartree–Fock orbitals, in x2c-TZVPPall, plus MP2's change on going to x2c-QZVPPall with added diffuse functions. Hf to Hg instead have cc-pwCVTZ-PP and cc-pwCVQZ-PP, with core potentials. The valence is correlated, with any shells just under it, and the rest is frozen. It isn't extrapolated to a complete basis.", "thermal_terms": "An ideal gas at 1 bar, of rigid rotors with PBE0-D3(BJ)'s unscaled harmonic vibrations. The entropy of modes under about 100 cm⁻¹ is damped by Grimme's formula. Only one conformer counts, so entropies and free energies of floppy molecules are rough. All the methods share these terms, and the spin–orbit shift.", "charges_and_bond_orders": "Intrinsic charges and spin populations come from the DFT code's own form of intrinsic atomic orbitals, and bond orders are Wiberg–Mayer indices in similar orbitals.", "spin_orbit_coupling": "Only degenerate radicals' first-order lowering is counted, from their PBE0 orbitals, or for a free atom from the DFT code's built-in PBE atom."}, "check_against_measurements": "This kind of step is unchecked, as the check had no such case. On 16 measured enthalpies of reductive elimination (of H2, CH4, SiH4 or a halogen, mostly from groups 13 and 14), ωB97M-V is off by a mean of 11 kJ/mol (3.7%), and passes the marks that were set beforehand.", "check_of_the_search": "Of 139 random reactions that were searched again, with 2.5 times the effort and other random starts, 0 of 263 species and 2 of 32 saddles came out over 4 kJ/mol lower. The largest fall in a barrier was 41 kJ/mol (13%). The reaction enthalpies moved by a mean of 0.1 kJ/mol (0.04%). That leaves out 1 whose repeat hadn't ended.", "products_less_reactants": {"enthalpy_at_298_K_kJ_per_mol": {"ωB97M-V": 77.4, "PBE0-D3(BJ)": 90.8, "r²SCAN-D4": 82.4, "ωB97M(2)": 80.3, "CCSD(T)": 75.1}, "agreement": "The 5 values agree on its sign. They span 16 kJ/mol, or 20% of ωB97M-V's.", "its_parts_kJ_per_mol": {"ωB97M-V electronic energy": 87.5, "spin–orbit shift": 0.0, "PBE0-D3(BJ) zero-point energy": -14.1, "heating to 298 K": 4.0}, "PBE0-D3(BJ)_entropy_at_298_K_J_per_mol_K": 162, "ωB97M-V_Gibbs_energy_at_1_bar_kJ_per_mol": {"298 K": 29, "500 K": -5, "700 K": -38}, "D3(BJ)_dispersion's_part_of_PBE0's_value_kJ_per_mol": 11.3}, "barrier": {"path": "One step, in the reactant's spin, in which a hydrogen moves from the alkyl group's second carbon to the ligand's donor atom, whose bond to that group breaks. No other mechanism was searched, and one may be faster.", "search": "It's the lowest found in 24 tries with the learned potential OrbMol-v2, refined in PBE0-D3(BJ). Only the potential's own saddle, which lies close by, was followed downhill to both sides.", "check_against_measurements": "This kind of step is unchecked, as the check had no such case. A check on 9 measured activation energies (of β-hydride elimination from alkyls of B, Al and Ga, and of the decay of SiH4, Si2H6 and GeH4) missed its marks, as only 5 gave a saddle in PBE0. With ωB97M-V added for such saddles, 9 of the same cases give one, and ωB97M-V is off by a mean of 10 kJ/mol (6.3%), and most on Si2H6, whose saddle lies under its products. Its changes between like molecules are 83% off, and too few are clear for a verdict.", "from_the_separate_reactants_to_the_saddle_without_tunnelling": {"enthalpy_at_298_K_kJ_per_mol": {"ωB97M-V": 288.0, "PBE0-D3(BJ)": 279.8, "r²SCAN-D4": 269.8, "ωB97M(2)": 287.6, "CCSD(T)": 285.2}, "agreement": "The 5 values agree on its sign. They span 18 kJ/mol, or 6% of ωB97M-V's.", "its_parts_kJ_per_mol": {"ωB97M-V electronic energy": 305.0, "spin–orbit shift": 0.0, "PBE0-D3(BJ) zero-point energy": -16.7, "heating to 298 K": -0.3}, "PBE0-D3(BJ)_entropy_at_298_K_J_per_mol_K": -3, "ωB97M-V_Gibbs_energy_at_1_bar_kJ_per_mol": {"298 K": 289, "500 K": 289, "700 K": 290}, "D3(BJ)_dispersion's_part_of_PBE0's_value_kJ_per_mol": -1.0}, "saddle_in_PBE0-D3(BJ)": {"imaginary_wavenumber_cm⁻¹": 1111, "breaking": [{"bond": "C–H", "length_Å": 1.73, "order": 0.27}, {"bond": "N–C", "length_Å": 1.59, "order": 0.8}], "forming": [{"bond": "N–H", "length_Å": 1.141, "order": 0.57}], "moving_hydrogen's_intrinsic_charge_e": 0.3, "centre's_intrinsic_charge_e": 0.29, "atoms_Å": "P 0.000 0.000 0.000; H 0.669 0.517 1.142; H -1.270 0.462 0.438; C 0.510 -2.779 2.641; C -0.566 -1.885 2.187; N -0.124 -1.649 0.678; C -0.794 -2.592 -0.229; H 0.821 -2.166 1.053; H 0.237 -3.816 2.812; H 1.150 -2.381 3.423; H -0.582 -0.891 2.634; H -1.584 -2.279 2.134; H -1.858 -2.366 -0.304; H -0.659 -3.591 0.190; H -0.345 -2.550 -1.220"}}, "rates": {"method": "Transition-state theory for this one path, with no tunnelling or recrossing. It's capped where the step or its reverse would outrun the collisions of hard spheres 5 Å across. It's the forward rate alone, in the high-pressure limit, so a small molecule at a reactor's pressure can be far slower, and a surface far faster. The rates aren't checked against measurements, and an error of 10 kJ/mol changes one 8-fold at 300 °C. The methods share their entropies, whose error can be tenfold too, and isn't in the spread.", "200 °C": {"log10_of_the_rate_per_s": {"ωB97M-V": -18.9, "PBE0-D3(BJ)": -18.0, "r²SCAN-D4": -16.9, "ωB97M(2)": -18.9, "CCSD(T)": -18.6}, "spread_across_methods_in_powers_of_ten": 2.0, "in_ωB97M-V": {"set_by": "the saddle", "ΔH_kJ_per_mol": 289, "log10_of_the_prefactor_of_exp(−ΔH/RT)_per_s": 12.9}}, "300 °C": {"log10_of_the_rate_per_s": {"ωB97M-V": -13.3, "PBE0-D3(BJ)": -12.6, "r²SCAN-D4": -11.6, "ωB97M(2)": -13.3, "CCSD(T)": -13.0}, "spread_across_methods_in_powers_of_ten": 1.7, "in_ωB97M-V": {"set_by": "the saddle", "ΔH_kJ_per_mol": 289, "log10_of_the_prefactor_of_exp(−ΔH/RT)_per_s": 13.0}}, "400 °C": {"log10_of_the_rate_per_s": {"ωB97M-V": -9.3, "PBE0-D3(BJ)": -8.7, "r²SCAN-D4": -7.9, "ωB97M(2)": -9.3, "CCSD(T)": -9.1}, "spread_across_methods_in_powers_of_ten": 1.4, "in_ωB97M-V": {"set_by": "the saddle", "ΔH_kJ_per_mol": 289, "log10_of_the_prefactor_of_exp(−ΔH/RT)_per_s": 13.1}}}, "species": [{"species": "PH2(NEtMe)", "name": "(ethylmethylamino)phosphine", "formula": "C3H10NP", "spin": "singlet", "starts_relaxed": {"by the learned potential": 32, "by DFT, until clearly higher": 3}, "in_PBE0-D3(BJ)": {"bonds_to_the_centre": [{"ligand": "H", "count": 1, "distances_Å": {"P–H": 1.421}, "bond_order": 0.95, "relaxed_force_constant_N_per_m": 321, "ligand's_intrinsic_charge_e": -0.03}, {"ligand": "H", "count": 1, "distances_Å": {"P–H": 1.437}, "bond_order": 0.92, "relaxed_force_constant_N_per_m": 292, "ligand's_intrinsic_charge_e": -0.06}, {"ligand": "NEtMe", "count": 1, "distances_Å": {"P–N": 1.697}, "bond_order": 0.96, "relaxed_force_constant_N_per_m": 374, "ligand's_intrinsic_charge_e": -0.25}], "angles_degrees": {"H–P–H": [92], "H–P–N": [98, 103]}, "centre's_charge_e": {"intrinsic": 0.34, "Bader": 1.74}, "dipole_moment_D": 1.48, "highest_filled_level_eV": -6.51, "orbital_gap_eV": 6.24, "zero_point_energy_kJ_per_mol": 338.1, "entropy_at_298_K_J_per_mol_K": 350, "strongest_harmonic_infrared_bands_[cm⁻¹,km/mol]": [[1048, 61], [2272, 128], [2375, 85], [2987, 59], [3120, 50]], "atoms_Å": "P 0.000 0.000 0.000; H -0.818 0.867 -0.774; H -0.112 0.848 1.154; C 3.271 -0.377 0.929; C 2.601 -0.484 -0.432; N 1.503 0.441 -0.655; C 1.871 1.835 -0.730; H 3.693 0.616 1.093; H 4.085 -1.101 1.013; H 2.558 -0.579 1.732; H 3.341 -0.318 -1.223; H 2.213 -1.496 -0.570; H 2.763 1.948 -1.354; H 2.081 2.284 0.251; H 1.062 2.404 -1.188"}}, {"species": "PH2(NHMe)", "name": "(methylamino)phosphine", "formula": "CH6NP", "spin": "singlet", "starts_relaxed": {"by the learned potential": 24, "by DFT, until clearly higher": 1}, "in_PBE0-D3(BJ)": {"bonds_to_the_centre": [{"ligand": "H", "count": 1, "distances_Å": {"P–H": 1.422}, "bond_order": 0.95, "relaxed_force_constant_N_per_m": 320, "ligand's_intrinsic_charge_e": -0.03}, {"ligand": "H", "count": 1, "distances_Å": {"P–H": 1.434}, "bond_order": 0.93, "relaxed_force_constant_N_per_m": 297, "ligand's_intrinsic_charge_e": -0.06}, {"ligand": "NHMe", "count": 1, "distances_Å": {"P–N": 1.695}, "bond_order": 0.98, "relaxed_force_constant_N_per_m": 368, "ligand's_intrinsic_charge_e": -0.26}], "angles_degrees": {"H–P–H": [92], "H–P–N": [98, 102]}, "centre's_charge_e": {"intrinsic": 0.35, "Bader": 1.75}, "dipole_moment_D": 1.58, "highest_filled_level_eV": -7.04, "orbital_gap_eV": 6.73, "zero_point_energy_kJ_per_mol": 189.9, "entropy_at_298_K_J_per_mol_K": 293, "strongest_harmonic_infrared_bands_[cm⁻¹,km/mol]": [[481, 83], [1177, 53], [2290, 124], [2371, 76], [2997, 64]], "atoms_Å": "P 0.000 0.000 0.000; H 0.562 0.294 1.273; H 1.297 -0.144 -0.595; C 0.536 2.649 -0.518; N -0.431 1.577 -0.449; H 0.039 3.589 -0.767; H 1.330 2.469 -1.256; H 1.011 2.771 0.457; H -1.128 1.601 -1.174"}}, {"species": "C2H4", "name": "ethylene", "formula": "C2H4", "smiles": "C=C", "spin": "singlet"}], "run_times": ["search over shapes, conformers and spins, with the learned potential OrbMol-v2, 3 runs (6 to 15 atoms): 14 to 36 s each on 4 vCPUs (AMD EPYC).", "PBE0-D3(BJ) relaxations and vibrations, in the DFT code, 3 runs (6 to 15 atoms): 10 to 113 s each on 4 vCPUs (AMD EPYC, Intel Xeon).", "single points in four functionals, with PBE0's charges and bond orders, in the DFT code, 4 runs (6 to 15 atoms): 17 to 87 s each on 4 vCPUs (AMD EPYC).", "CCSD(T) in a triple-zeta basis, and MP2 in a quadruple-zeta one, in the DFT code, 2 runs (15 atoms): 51 to 61 s each on 16 vCPUs (AMD EPYC).", "CCSD(T) in a triple-zeta basis, and MP2 in a quadruple-zeta one, in the DFT code (9 atoms): 12 s on 8 vCPUs (AMD EPYC).", "CCSD(T) in a triple-zeta basis, and MP2 in a quadruple-zeta one, in the DFT code (6 atoms): 5 s on 4 vCPUs (AMD EPYC).", "search for the saddle point, with the learned potential OrbMol-v2 (15 atoms): 190 s on 4 vCPUs (AMD EPYC).", "PBE0-D3(BJ) saddle search and vibrations, in the DFT code (15 atoms): 107 s on 4 vCPUs (AMD EPYC)."]}